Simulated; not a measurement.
{"formula": "La3Si2O7Cl3", "space_group": "P2_1", "property": "second-order optical susceptibility", "method": {"name": "r²SCAN perturbation theory to third order, for the electrons at low frequency with the ions held", "program": "The DFT code, with our own scripts for the figures over directions", "known_error": "In our tests on 17 crystals with gaps over 1.5 eV in r²SCAN, a main entry was typically 15% from the one measured with infrared light and at worst 3 times it, in NaNO₂, and small entries were far rougher."}, "notes": ["The response has local fields but no excitons, and keeps r²SCAN's own gap, which is about 4.8 eV on its k-mesh, though a mesh can miss the band edges.", "d is half of χ⁽²⁾, in Voigt's notation with x along a, y along b and z normal to both. Symmetry, and Kleinman's at low frequency, gives the entries that aren't listed, and all change sign in the inverted crystal.", "A powder's d is Kurtz and Perry's root mean square over orientations, which ignores phase matching. The largest d is a size, without its sign.", "Miller's ratio is the powder's d over the cube of the mean linear susceptibility.", "The remaining notes are on the crystal's structure and ground state.", "The gap in r²SCAN is typically 20 to 30% too narrow, by our tests."], "structure": {"cell": {"a": 5.382, "b": 12.168, "c": 7.929, "beta": 108.82}, "sites": [["La", "2a", 0.0229, 0, 0.4213], ["La", "2a", 0.2878, 0.9745, 0.9707], ["La", "2a", 0.4359, 0.2535, 0.2999], ["Si", "2a", 0.217, 0.6611, 0.9347], ["Si", "2a", 0.3903, 0.5494, 0.3156], ["O", "2a", 0.0884, 0.1226, 0.129], ["O", "2a", 0.1008, 0.5075, 0.3072], ["O", "2a", 0.2698, 0.7876, 0.9021], ["O", "2a", 0.359, 0.5935, 0.811], ["O", "2a", 0.377, 0.6219, 0.1381], ["O", "2a", 0.4125, 0.9487, 0.6966], ["O", "2a", 0.4474, 0.1112, 0.5031], ["Cl", "2a", 0.0122, 0.75, 0.4937], ["Cl", "2a", 0.1593, 0.3743, 0.9405], ["Cl", "2a", 0.4583, 0.8803, 0.3362]], "relaxed_in": "r²SCAN", "starting_structure": "a measured one from the Crystallography Open Database"}, "values": {"powder_d_pm_per_V": 0.97, "largest_d_with_pump_and_harmonic_polarised_alike_pm_per_V": 1.75, "light_polarised_for_that_d": "at θ = 79° from z and φ = 143° from x", "d_pm_per_V": {"d16": -1.37, "d14": 0.44, "d23": 0.27, "d22": -0.23}, "refractive_indices_for_light_polarised": {"along b": 1.881, "at θ = 10° from z and φ = 180° from x": 1.894, "at θ = 80° from z and φ = 0° from x": 1.912}, "miller_ratio_pm_per_V": 0.056}, "ground_state": {"method": "r²SCAN", "program": "dft", "energy_above_hull_meV_per_atom": 0, "magnetic_order": "none"}, "run_times": {"this_property": ["r²SCAN DFPT Raman tensors and χ⁽²⁾ with their ground state (30 atoms, 12 k-points, 60-point k-mesh for the density and further k-points of its own for the field's response): 2.2 min on 16 vCPUs (AMD EPYC)."]}}